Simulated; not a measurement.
{"property": "binding of a point defect to a dislocation", "host": "Si", "host_structure": "diamond-cubic", "dislocation": "Frank partial of interstitial type", "burgers_vector": "1/3⟨111⟩, 3.14 Å long", "line": "⟨110⟩", "fault_plane": "{111}", "form": "5/7 ring, with every atom fourfold (rings as seen along the line)", "defect": "Re in place of Si", "series": ["Substitutes for Si, and its vacancy, at the Frank partial of interstitial type in Si, by defect", "Re in place of Si at the dislocations of Si, by dislocation", "Substitutional Re at the Frank partial of interstitial type in diamond-cubic elements, by host"], "definition": "The defect's energy in the perfect crystal less that at its best place found at the core, each over the same cell without it, so that a positive value means attraction. The defect is defined by the atoms added and removed, and may take any shape. The main value has the Fermi level at the middle of each method's own gap, and on each side the charge that HSE06 makes stable there, among those found. The cores' own bands keep their filling.", "cell": "A periodic cell of 624 atoms, 15.4 Å long along the line, has two straight dislocations of opposite sign, joined by a ribbon of extrinsic stacking fault. Each lies 19 Å from the nearest other, and the cell was strained to cancel its mean stress, except along the line. One dislocation takes the defect.", "method": "Plane-wave PAW DFT in our DFT code, at 0 K, with no vibrations or spin–orbit coupling. Every run has a cutoff of 330 eV (the middle of its fade, and below the program's default for many elements) and Gaussian smearing of 0.01 eV. r²SCAN relaxed the structures, at its own lattice. The values in HSE06 and a dielectric-dependent r²SCAN hybrid (8.5% exact exchange, which is 1/ε∞ in r²SCAN) are single points on those. Each supercell's energy follows our DFT code's search for lower electronic states, magnetic ones included. The reference is a perfect supercell of 576 atoms with the same length along the line. Forces are under 0.02 eV/Å, at the k-point (¼, ¼, ¼). Charged cells have Kumagai and Oba's correction, with r²SCAN's static permittivity (a mean of 11.7), and the two cells are aligned by the potential at the atoms farthest from the cores. A charge counts only where our own test finds its carriers bound to the defect, and not spread through the cell or along a core. A carrier that only a hybrid's own relaxation would trap is missed.", "search": "At the core the learned potential PET-MAD made 66 relaxations, from unlike sites and from random leaps. At each charge of the main search another learned potential relaxed 46 starts. DFT relaxed 14 structures: the lowest of those and some sites picked for their strain or bonding, and at other charges its own lowest and some with a bond opened. The perfect crystal was searched likewise, with 6 in DFT.", "known_errors": "This kind of calculation missed its small check against measurements. In Si, r²SCAN binds neutral O 44% and neutral B 90% more strongly than measured, and neutral Au 53% more weakly, though measurements average over sites. A weaker check of sites, mostly against images of nitride alloys, passed with 9 of 10: in eight cases in GaN, AlN and diamond (four from one experiment) r²SCAN puts the solute on the observed side of the core, as its size alone would, and in GaN it picks the dislocation that gathers more Al, but not the one that gathers more Mg. Binding energies in other hosts, and the charge levels, are unchecked. In 15 repeats, a cell with 1.8 times the atoms changed r²SCAN's binding by 0.025 eV (3%) on average, and by up to 0.08 eV (20%) for a charged dopant in GaAs. In 5, a longer line changed it by 0.016 eV (1%) on average. In 29 random cases, two searches from different seeds, one twice as wide and neither with exchanges of atoms, gave main values within 0.05 eV in 25. For a vacancy and an interstitial in SiC they differed by 0.6 and 0.7 eV (19 and 66%). In 6 cases the energy at some charge differed by over 0.1 eV, so the other charges and the levels are less sure. On 67 bindings in 14 semiconductors, r²SCAN in VASP differed by 0.024 eV (2%) on average, and at most by 0.18 eV (43%), for Cu in InP. That leaves out five in which VASP ended in another spin state, and those in which it gave no value. In 58 tests of r²SCAN, PBEsol and RPBE on small cells, these settings gave forces within 0.5% of those at 600 eV with the default cores.", "charge": {"at_the_core": -1, "in_the_perfect_crystal": -1}, "binding_energy_eV": {"r²SCAN": 1.27, "HSE06": 1.48, "dielectric-dependent r²SCAN hybrid": 1.3}, "agreement": "All find attraction. They span 0.21 eV, or 16% of their mean size.", "by_charge": {"+1": {"r²SCAN at the core": "6 Si at 2.35–2.60 Å, 0.0 μB", "r²SCAN in the perfect crystal": "9 Si at 2.37–2.89 Å, 0.0 μB, and metastable, as freeing carriers to a band gains 1.17 eV"}, "0": {"r²SCAN at the core": "5 Si at 2.30–2.54 Å, 1.0 μB", "r²SCAN in the perfect crystal": "4 Si at 2.37 Å, 1.0 μB", "binding_eV": {"r²SCAN": 1.4, "HSE06": 1.42}}, "−1": {"r²SCAN at the core": "6 Si at 2.30–2.65 Å, 0.0 μB", "r²SCAN in the perfect crystal": "4 Si at 2.34 Å, 0.0 μB", "binding_eV": {"r²SCAN": 1.27, "HSE06": 1.48}}}, "charge_levels": {"about": "Transitions between the charges that count, in eV above the perfect crystal's valence edge, so with no shallow, hydrogen-like ones. HSE06 has only the charges that r²SCAN makes stable in or near its gap, at the core or in the crystal. The core's are given only within the window in which the clean core stays neutral, as judged by the clean array's bands and by opening a bond to trap two carriers.", "r²SCAN": {"crystal's_gap": 0.77, "in_the_perfect_crystal": {"0/−1": 0.21}, "window": [0.16, 0.42], "at_the_core": {"0/−1": 0.33}, "binding_eV_with_the_Fermi_level_at_the_window's_ends": [1.4, 1.27]}, "HSE06": {"crystal's_gap": 1.15, "in_the_perfect_crystal": {"0/−1": 0.48}, "window": [0.19, 0.8], "at_the_core": {"+1/0": 0.24, "0/−1": 0.43}, "binding_eV_with_the_Fermi_level_at_the_window's_ends": [1.47, 1.48]}}, "by_place": {"about": "r²SCAN's binding at each unlike place that it relaxed, with the charge 0 there and in the perfect crystal. It leaves out 1 where the defect didn't hold that charge or the other dislocation changed, which may be lower.", "columns": ["x from the core's middle (Å)", "y", "the clean site's volume (% over the crystal's)", "nearest atoms", "binding (eV)"], "rows": [[-2.6, -0.1, 4.7, "5 Si at 2.30–2.54 Å", 1.4], [-0.6, -0.3, -2.9, "6 Si at 2.33–2.64 Å", 1.36], [-0.1, 1.0, -3.9, "5 Si at 2.30–2.64 Å", 1.21], [2.9, -2.6, -11.2, "7 Si at 2.34–2.80 Å", 0.93], [2.2, 1.4, -11.9, "7 Si at 2.39–2.93 Å", 0.81], [8.1, 10.1, 0.0, "4 Si at 2.35–2.38 Å", 0.02, "between the dislocations"]]}, "structures_in_r²SCAN": {"about": "Of the main states. Atoms are given in Å from the guest, with z along the line, and at the core y normal to {111}. The crystal's nearest neighbours are 2.36 Å apart. A Löwdin charge depends on its basis, and suits only a comparison of the two places.", "clean_core": {"period_ang": 3.85, "in_7.70_ang_of_line": {"rings_of_3_4_5_or_7_atoms": {"5": 4, "7": 6}, "atoms_without_their_four_usual_neighbours": {}}, "shortest_and_longest_bonds_ang": {"Si–Si": [2.26, 2.54]}, "least_and_greatest_bond_angle_deg": [86, 133]}, "at_the_core": {"ang_from_the_core's_middle": 0.7, "side": "away from the extra half-plane (stretched)", "clean_site's_Voronoi_volume_percent_over_the_crystal's": -2.9, "clean_site's_neighbours": {"Si": 4}, "electron's_potential_energy_at_the_clean_site_over_the_far_atoms'_eV": 0.02, "nearest_atoms": "6 Si at 2.30–2.65 Å", "ang_off_its_site": 0.96, "host_atoms_that_moved_over_0.3_bonds": 0, "Lowdin_charge_e": 0.07, "moment_added_to_the_cell_muB": 0.0, "charge_correction_eV": 0.06, "atoms": ["Re 0.00 0.00 0.00", "Si -2.28 0.08 0.31", "Si -1.02 -1.02 -1.84", "Si 1.02 1.01 -1.97", "Si 1.45 1.23 1.53", "Si 1.94 -1.62 -0.07", "Si -0.97 -1.05 2.23", "Si -2.05 2.63 0.06", "Si 0.87 -0.04 3.40", "Si -0.03 4.00 -0.04", "Si 3.36 0.89 -2.10", "Si 1.11 3.37 -1.99", "Si -1.09 -3.46 -1.89", "Si 3.53 -1.35 1.65", "Si 3.39 -1.36 -1.95", "Si 1.19 3.50 1.88", "Si 3.69 0.91 1.72", "Si -1.12 -3.46 2.08"]}, "in_the_perfect_crystal": {"nearest_atoms": "4 Si at 2.34 Å", "ang_off_its_site": 0.0, "host_atoms_that_moved_over_0.3_bonds": 0, "Lowdin_charge_e": 0.06, "moment_added_to_the_cell_muB": 0.0, "charge_correction_eV": 0.07, "atoms": ["Re 0.00 0.00 0.00", "Si 1.10 -0.78 1.91", "Si 1.10 -0.78 -1.91", "Si -2.21 -0.78 0.00", "Si 0.00 2.34 0.00", "Si 0.00 0.00 3.85", "Si 0.00 0.00 -3.85", "Si -2.23 -3.14 0.00", "Si 1.11 -3.14 -1.93", "Si 3.33 0.00 -1.93", "Si 1.11 -3.14 1.93", "Si 3.33 0.00 1.93", "Si 2.22 3.15 0.00", "Si -3.34 0.00 -1.92", "Si -3.34 0.00 1.92", "Si -1.11 3.15 -1.92", "Si -1.11 3.15 1.92"]}}, "run_times": ["r²SCAN relaxation of the host alone in the dipole's cell, with a search for lower electronic states, in our DFT code (624 atoms): 403 s on 32 vCPUs (AMD EPYC).", "a search of a defect's sites and shapes, with the learned potential PET-MAD, 2 runs (576 to 624 atoms): 250 to 296 s each on 16 vCPUs (AMD EPYC, Intel Xeon).", "r²SCAN relaxation of the defect in the dipole's cell, with a search for lower electronic states, in our DFT code, 14 runs (624 atoms): 54 to 102 s each on one H100.", "relaxations with a learned potential, and not DFT, 6 runs (576 to 624 atoms): 4 to 12 s each on one shared H100.", "r²SCAN relaxation of the host after the guest has left, in the dipole's cell, with a search for lower electronic states, in our DFT code (624 atoms): 36 s on one H100.", "HSE06 single point of the defect in the dipole's cell, with a search for lower electronic states, in our DFT code, 3 runs (624 atoms): 73 to 112 s each on one H100.", "HSE06 single point of the host alone in the dipole's cell, with a search for lower electronic states, in our DFT code (624 atoms): 51 s on one H200.", "r²SCAN relaxation of carriers that the clean core traps, in the dipole's cell, with a search for lower electronic states, in our DFT code, 2 runs (624 atoms): 420 to 443 s each on 32 vCPUs (AMD EPYC).", "dielectric-dependent r²SCAN hybrid single point of the defect in the dipole's cell, with a search for lower electronic states, in our DFT code (624 atoms): 93 s on one H100.", "dielectric-dependent r²SCAN hybrid single point of the host alone in the dipole's cell, with a search for lower electronic states, in our DFT code (624 atoms): 70 s on one H100.", "r²SCAN relaxation of the host alone in the perfect supercell, with a search for lower electronic states, in our DFT code (576 atoms): 321 s on 32 vCPUs (AMD EPYC).", "r²SCAN relaxation of the defect in the perfect supercell, with a search for lower electronic states, in our DFT code, 6 runs (576 atoms): 45 to 220 s each on one H100.", "HSE06 single point of the defect in the perfect supercell, with a search for lower electronic states, in our DFT code, 2 runs (576 atoms): 59 to 275 s each on one H100.", "HSE06 single point of the host alone in the perfect supercell, with a search for lower electronic states, in our DFT code (576 atoms): 47 s on one H100.", "dielectric-dependent r²SCAN hybrid single point of the defect in the perfect supercell, with a search for lower electronic states, in our DFT code (576 atoms): 73 s on one H100.", "dielectric-dependent r²SCAN hybrid single point of the host alone in the perfect supercell, with a search for lower electronic states, in our DFT code (576 atoms): 56 s on one H200."]}